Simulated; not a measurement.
{"formula": "MgIr3Ga2", "space_group": "P4/mmm", "property": "optical response and colour of a metal", "method": {"name": "r²SCAN", "program": "dft", "known_error": "In our tests on 21 metals, its reflectance near 633 nm missed the measured one by 4 percentage points in the median, but by 19 to 28 in copper, TiN and AuAl₂, and in an earlier test by 38 in VN."}, "notes": ["The spectrum is that of independent particles, without local fields or spin–orbit coupling. The free electrons' damping isn't calculated, but taken as 0.1 eV. The transitions between bands are smeared by 0.1 eV, and their lifetimes, which would smooth peaks and dips, are left out.", "A reflectance is a flat surface's at normal incidence, and the colour is that of its mirror reflection in daylight. They and ε are means over polarisations. The film is free-standing and has that mean ε, and the sunlight is AM1.5G. The sphere is far smaller than the wavelength, and a value for a range is a mean over photon energy.", "The lowest plasmon is taken as the first energy at which ε₁ rises through zero with an ε₂ under 2, or under 5 if that zero is sharp. The strongest peak of energy loss can lie far higher. Over 8 eV ε₁ often grazes zero, so the plasmon can be many eV wide, and another zero could have counted. Its energy hasn't been tested against measurement."], "structure": {"cell": {"a": 3.039, "c": 9.136}, "sites": [["Mg", "1a", 0, 0, 0], ["Ir", "1d", 0.5, 0.5, 0.5], ["Ir", "2h", 0.5, 0.5, 0.1779], ["Ga", "2g", 0, 0, 0.3306]], "relaxed_in": "r²SCAN", "starting_structure": "a calculated one from the Alexandria database"}, "values": {"unscreened_plasma_energy_of_free_electrons_eV": 6.0, "least_unscreened_plasma_energy_over_polarisations_eV": 5.58, "polarisation_of_plasmon_and_onset": "none, as they are those of the mean ε", "lowest_plasmon_eV": 19.86, "interband_onset_eV": null, "reflectance_percent": {"450 nm": 45, "550 nm": 46, "633 nm": 47, "650 nm": 48}, "permittivity_at_633_nm": {"ε1": 1.7, "ε2": 15}, "interband_ε2": {"0.5 eV": 22, "0.75 eV": 20, "1 eV": 15, "1.25 eV": 12, "1.5 eV": 14, "2 eV": 15, "3 eV": 12, "5 eV": 6.7}, "colour_CIELAB": {"L*": 74, "a*": 0, "b*": 1, "C*": 1}, "sunlight_absorbed_by_an_opaque_piece_percent": 44, "daylight_through_a_10_nm_film_percent": 30, "width_of_hyperbolic_range_eV": 0.0, "absorption_of_a_small_sphere_in_water_um2_per_um3": {"400 to 700 nm": 16, "700 to 1350 nm": 8.1}, "mean_interband_ε2_from_800_to_2500_nm": 16}, "ground_state": {"method": "r²SCAN", "program": "dft", "energy_above_hull_meV_per_atom": 16, "magnetic_order": "none"}, "notes_on_the_results": {"notes": ["The free electrons' plasma energy is 6.00 eV (6.2 across c and 5.6 along c). The mean ε₁ first rises through zero at 1.52 eV, but with an ε₂ of 15 that is too damped to count as a plasmon. The lowest zero that is sharp, or has little loss, is the plasmon at 19.86 eV.", "Up to 8 eV, the mean ε₂ of the transitions between bands has local peaks of 15 at 1.8 eV and 9.9 at 7.0 eV. It is already over 1 at 0.3 eV, the lowest energy that is looked at, so no onset is given. A clear window, in which it stays under 1 just above the plasmon, is looked for only where the plasmon lies under 5 eV.", "The absorption of a small sphere of it in water has no strong, clear peak between 0.5 and 5 eV, but rises to 49 μm² per μm³ by 5 eV. The sphere's plasmon needs ε₁ near −3.5 and a small ε₂.", "From 3.93 eV to 4.55 eV, ε₁ is negative for one polarisation and positive for another, and that is the widest of several such stretches. But to count as hyperbolic it has to be larger in size than ε₂ in both, and no such range is 0.05 eV wide. Within that stretch it comes nearest at 4.25 eV, where ε is 1.1 + 10i across c and −0.91 + 9.0i along c."]}, "run_times": {"this_property": ["r²SCAN single point with independent-particle optics (6 atoms, 726 k-points, 42 empty bands, k·p interpolation between the k-points): 9.6 min on 4 vCPUs (AMD EPYC)."]}}